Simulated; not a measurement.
{"formula": "BaSrFe4O8", "space_group": "P-31m", "property": "surface energy and band edges", "of": {"face": "(1 0 -1 2)", "termination": "O, with O at 0.27 Å, O at 0.55 Å and Fe at 0.64 Å beneath it as cut"}, "method": {"name": "r²SCAN+U (U = 2.5 eV on Fe) on a slab, with HSE06 for the band edges that are marked so", "program": "dft"}, "notes": ["The cut breaks 8.8 Ba–O (2.99 to 3.15 Å), 5.9 Fe–O (1.85 to 1.87 Å) and 2.9 Sr–O (2.51 Å) bonds per nm², for the two new faces together.", "With a U, the d or f electrons at a face may have several states, and no other was sought.", "The slab is bare and stoichiometric. A learned potential (PET-OMat) chose its cut and starting positions, from which r²SCAN+U relaxed it, with its middle held.", "The remaining notes are on the crystal's structure and ground state.", "In our tests on oxides, the gap in r²SCAN with a U missed measured ones by 0.5 eV on average, and was about as often too wide as too narrow.", "r²SCAN+U can choose the wrong magnetic order, or give one to a crystal that really has none."], "caution": "Some of these results are doubtful; see the notes after them.", "values": {"surface_energy_J_per_m2": null, "ionisation_energy_eV": null, "electron_affinity_eV": null}, "structure": {"cell": {"a": 5.457, "c": 8.084}, "sites": [["Ba", "1a", 0, 0, 0], ["Sr", "1b", 0, 0, 0.5], ["Fe", "4h", "1/3", "2/3", 0.2283], ["O", "2c", "1/3", "2/3", 0], ["O", "6k", 0.3389, 0, 0.2902]], "relaxed_in": "r²SCAN+U (U = 2.5 eV on Fe)", "starting_structure": "a measured one from the Crystallography Open Database", "slab": {"atoms": 84, "thickness_A": 18.4, "surface_cell": {"a": 5.46, "b": 12.44, "gamma": 90.0}}}, "ground_state": {"method": "r²SCAN+U", "program": "dft", "energy_above_hull_meV_per_atom": 0, "magnetic_order": "antiferromagnetic"}, "notes_on_the_results": {"notes": ["The slab, or the cell that it's set against, may not have kept the crystal's state of spins and orbitals, since the slab has under a quarter of that cell's gap. So its figures are unreliable, and none is given as a value.", "The remaining notes are on the crystal's structure and ground state.", "Learned potentials relaxed some other structures of this formula and put them higher, and DFT didn't calculate them, so one may still be lower."], "on_the_method": {"known_error": "None applies, since it gives no value."}}, "run_times": {"this_property": ["The learned potential PET-OMat, first guess at the structure, which DFT may not use (14 atoms): 9 s on 4 vCPUs (AMD EPYC).", "The learned potential PET-OMat, screening and relaxations of candidate slabs, 4 runs: from 90 s (at most 96 atoms, 1 face) to 8.9 min (at most 200 atoms, 2 faces) on 16 vCPUs (AMD EPYC), summing to 18 min.", "r²SCAN+U relaxation in a fixed cell, 8 runs (spin-polarised, cell with vacuum): from 37 s (42 atoms, 6 k-points, 6 steps) to 3.8 min (84 atoms, 10 k-points, 7 steps) on 16 vCPUs (AMD EPYC), summing to 15 min.", "r²SCAN+U single point, 15 runs (spin-polarised): from 22 s (28 atoms, 36 k-points) to 3.0 min (84 atoms, 18 k-points, cell with vacuum) on 16 vCPUs, summing to 16 min.", "r²SCAN+U single point (14 atoms, 72 k-points, spin-polarised): 30 s on 4 vCPUs (AMD EPYC).", "r²SCAN+U single point with band energies, 4 runs (spin-polarised, cell with vacuum): from 3.5 min to 6.0 min (both of those: 84 atoms, 12 k-points, bands at 22 k-points) on 16 vCPUs, summing to 19 min.", "r²SCAN+U single point with band energies, 2 runs (14 atoms, bands at 1 k-point, spin-polarised): 11 s (24 k-points) and 12 s (48 k-points) on 4 vCPUs (AMD EPYC).", "HSE06 single point (14 atoms, 24 k-points, spin-polarised): 17 s on 16 vCPUs (AMD EPYC).", "HSE06 single point (56 atoms, 6 k-points, spin-polarised, cell with vacuum): 85 min on 32 vCPUs (AMD EPYC).", "HSE06 single point (42 atoms, 6 k-points, spin-polarised, cell with vacuum): 35 min on 16 vCPUs (AMD EPYC).", "HSE06 single point, unfinished, 2 runs (56 atoms, 6 k-points, spin-polarised, cell with vacuum): 5.0 h each on 16 vCPUs (AMD EPYC).", "Together these used 233 vCPU-hours.", "These runs were for 4 cuts of its faces together."]}}